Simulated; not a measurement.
{"formula": "Y3RuIn3Ge2", "space_group": "P-62m", "property": "Bader charges", "method": {"name": "r²SCAN, with Bader's analysis of the density", "program": "our DFT code", "known_error": "In our tests on over 100 crystals, our DFT code's and VASP's mean charges of an element differed by 0.01 e in the median, and by about 0.3 e at most, in perchlorates, where our DFT code's match a calculation with all the electrons."}, "notes": ["A Bader charge is not an oxidation state: in a salt it's usually smaller, and in an alloy it also counts how the atoms share the space.", "Our own script averages the atoms' charges, and gives any maximum of the density on a bond between two like atoms of a non-metal or metalloid to those atoms.", "Electrons between the atoms, as in an electride, count as an atom's unless the density has a maximum there."], "structure": {"cell": {"a": 7.3, "c": 4.313}, "sites": [["Y", "3f", 0.4069, 0, 0], ["Ru", "1a", 0, 0, 0], ["In", "3g", 0.7593, 0, 0.5], ["Ge", "2d", "1/3", "2/3", 0.5]], "relaxed_in": "r²SCAN", "starting_structure": "a calculated one from the Alexandria database"}, "values": {"mean_charges_e": {"Y": 1.63, "Ru": -1.38, "In": -0.09, "Ge": -1.63}, "mean_basin_volumes_Å3": {"Y": 16.6, "Ru": 23.9, "In": 22.5, "Ge": 28.9}}, "ground_state": {"method": "r²SCAN", "program": "our DFT code", "energy_above_hull_meV_per_atom": 0, "magnetic_order": "none"}, "run_times": {"this_property": ["Our DFT code, r²SCAN single point with Bader charges (9 atoms, 588 k-points): 40 s on 4 vCPUs (AMD EPYC)."]}}